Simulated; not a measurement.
{"material": "amorphous Sb₃₆Ge₈Te₅₆", "family": "selector and phase-change alloys", "design": {"base": "Te", "second": "Ge", "second_percent": 8, "third": "Sb", "third_percent": 36, "fourth": null, "fourth_percent": 0}, "nominal_atomic_percent": {"Ge": 8.0, "Sb": 36.0, "Te": 56.0}, "method": "One cell of this glass, which learned potentials quenched from the melt and DFT then relaxed. One cell's values scatter about the glass's. The melts were cooled under a load, which was chosen to bring six trial glasses near their measured densities. So fast a quench leaves more disorder than a real glass has, and the composition may really crystallise or unmix. VASP then calculated the cells in r²SCAN+rVV10 at one k-point, without spin. A learned potential proposes how the ions follow a strain or a field, and directions in which it slides are pinned. That can leave one cell's modulus a fifth too high. The moduli are Voigt's averages, an upper bound. Neighbours are counted within 0.4 Å of the sum of their covalent radii but not across four-membered rings, and their means are over the atoms. The mean bond length averages each kind of bond's median. The formation energy is from the elements' crystals and molecules, with no correction. The electrons' responses are plain r²SCAN's. The spectrum is of independent electrons on a finer mesh, with the empty bands raised by HSE06's shift. Tauc's line is fitted where α is 100,000 to 400,000 per cm. The index is at 1550 nm, from that spectrum alone. The index leaves out the defects' absorption, below the Tauc gap or under 0.25 eV in r²SCAN. A nearly gapless cell's index can be a fifth from the others'.", "check_against_measurements": {"summary": "Against measurements on chalcogenide films and glasses, this method's mean error, and its root-mean-square error in a change, were: density 3% low and 4% (32 cases, and 1 with no value); Young's modulus 14% low and 20% (32 cases); index 7% high and 11% (18 cases); dielectric constant κ 4% high and 24% (8 cases, and 2 with no value); Tauc gap 22% low and 29% (27 cases). Over amorphous materials of all sorts, they were 1% high and 2% for 50 bond lengths, and 1% high and 13% for 53 coordination numbers. Between like materials the Tauc gap did no better than predicting no change. There were too few cases to judge dielectric constant κ. No formation energy or thermal conductivity was compared.", "properties": {"density": {"bar": "met", "least_change_taken_as_resolved": "10%"}, "Young's modulus": {"bar": "missed, with an error in a change of 20%, against a bar of 13% and 44% for predicting no change", "least_change_taken_as_resolved": "22%"}, "refractive index": {"bar": "missed, with an error in a change of 11%, against a bar of 3.5% and 22% for predicting no change", "least_change_taken_as_resolved": "13%"}, "mean bond length": {"bar": "missed, with an error in a change of 2.7% among films, against a bar of 2% and 22% for predicting no change", "least_change_taken_as_resolved": "4%"}, "mean coordination number": {"bar": "missed, with an error in a change of 13% (15% among films), against a bar of 10% and 69% for predicting no change", "least_change_taken_as_resolved": "17%"}}, "failed": {"Tauc gap, between like materials": "an error in a change of 29%, against a bar of 9% and 24% for predicting no change"}}, "atoms_in_the_cell": {"Ge": 8, "Sb": 36, "Te": 56}, "density_g_per_cm3": 5.848, "youngs_modulus_gpa": 19.124, "mean_coordination": 2.8, "mean_bond_length_angstrom": 2.874, "formation_energy_ev_per_atom": 0.022, "refractive_index": 5.098, "tauc_gap_ev": 0.58, "bulk_modulus_gpa": 16.747, "shear_modulus_gpa": 7.301, "hse06_gap_between_levels_at_gamma_ev": 0.334, "failures": ["It gave no response to a field. Its Born charges missed their sum rule by over 0.1 e an atom, as a stalled run's can, and it is left out."], "structure_from_the_learned_potential": {"cubic_cell_side_angstrom": 14.899, "positions_angstrom": {"Ge": [[9.35, 5.736, 8.002], [12.077, 0.103, 8.129], [10.133, 6.61, 13.377], [4.702, 14.804, 9.257], [8.345, 11.67, 6.764], [0.352, 8.548, 13.346], [3.98, 6.202, 3.892], [10.104, 0.052, 6.456]], "Sb": [[4.474, 9.65, 6.633], [1.607, 4.663, 11.095], [1.238, 11.855, 7.38], [14.077, 13.466, 9.082], [0.31, 3.064, 2.991], [3.102, 14.796, 0.627], [0.479, 8.516, 5.117], [12.651, 3.437, 9.58], [6.913, 8.558, 11.455], [5.069, 2.912, 12.961], [5.475, 12.685, 2.205], [9.328, 10.936, 14.5], [6.727, 3.231, 3.468], [11.676, 7.188, 3.708], [2.767, 6.074, 14.86], [9.172, 3.191, 12.267], [5.585, 8.502, 4.221], [13.472, 14.799, 2.62], [8.068, 9.482, 3.132], [5.121, 6.112, 8.948], [5.731, 4.52, 5.924], [11.5, 14.546, 13.658], [1.01, 0.859, 9.058], [6.324, 0.149, 6.057], [1.642, 11.769, 11.957], [12.254, 11.022, 11.8], [1.397, 10.602, 1.2], [8.188, 6.952, 1.64], [3.434, 2.699, 6.237], [7.78, 6.843, 6.094], [2.427, 1.691, 13.331], [7.271, 14.496, 13.928], [12.363, 10.962, 6.389], [11.397, 7.507, 7.944], [11.643, 3.564, 1.528], [5.371, 12.133, 9.0]], "Te": [[0.083, 6.003, 13.61], [10.316, 8.445, 11.468], [14.781, 9.56, 10.983], [4.443, 1.438, 3.844], [14.039, 13.443, 11.914], [9.312, 5.179, 3.607], [5.463, 5.525, 1.72], [14.501, 9.315, 7.676], [12.764, 5.919, 6.046], [11.075, 1.124, 10.423], [0.139, 5.649, 8.885], [4.591, 12.837, 14.151], [11.679, 4.531, 13.072], [9.797, 3.377, 6.925], [11.534, 12.725, 0.905], [2.239, 10.782, 4.836], [9.673, 8.972, 5.409], [8.23, 14.107, 8.213], [13.745, 9.868, 0.057], [13.558, 5.608, 2.101], [13.29, 9.782, 3.649], [10.771, 7.968, 0.63], [13.945, 13.225, 5.785], [6.864, 9.172, 14.252], [2.545, 3.428, 1.071], [2.795, 9.384, 13.83], [11.223, 11.461, 9.161], [1.138, 0.45, 3.797], [6.654, 1.18, 11.43], [3.06, 7.24, 7.171], [7.181, 2.752, 7.681], [9.593, 12.816, 12.239], [5.932, 1.67, 0.51], [8.327, 0.817, 4.187], [3.02, 10.644, 9.588], [0.72, 13.209, 0.223], [12.788, 6.815, 10.32], [3.685, 3.465, 9.458], [7.846, 5.321, 13.772], [8.084, 5.453, 10.237], [14.591, 2.517, 11.462], [4.335, 7.219, 11.458], [8.256, 12.858, 1.509], [9.49, 1.423, 14.665], [10.229, 12.683, 5.034], [4.629, 10.003, 2.009], [6.112, 12.226, 5.191], [2.853, 14.364, 7.153], [1.563, 4.511, 5.125], [13.633, 2.106, 7.26], [12.106, 2.061, 3.971], [6.378, 11.37, 11.494], [6.865, 8.655, 8.18], [2.783, 14.573, 11.145], [1.967, 7.352, 2.354], [13.629, 1.71, 0.363]]}}, "structure_relaxed_by_dft": {"cubic_cell_side_angstrom": 15.094, "positions_angstrom": {"Ge": [[9.515, 6.016, 8.019], [12.27, 0.013, 8.019], [10.408, 6.691, 13.596], [4.658, 15.005, 9.264], [8.508, 11.737, 6.476], [0.602, 8.413, 13.681], [3.547, 5.995, 4.743], [10.214, 14.988, 6.399]], "Sb": [[4.524, 9.924, 6.453], [1.308, 4.513, 11.443], [1.058, 12.253, 7.432], [14.198, 13.656, 9.34], [0.4, 3.032, 3.018], [3.04, 14.809, 0.62], [0.407, 8.792, 5.313], [12.644, 3.372, 9.577], [7.099, 8.954, 11.442], [5.024, 2.893, 13.643], [5.47, 12.882, 2.013], [9.487, 11.275, 14.536], [6.736, 3.216, 3.682], [11.768, 7.156, 3.687], [3.246, 6.055, 0.615], [9.383, 3.281, 12.455], [5.558, 8.374, 4.177], [13.598, 14.911, 2.614], [7.924, 9.695, 3.134], [5.338, 6.337, 9.072], [5.987, 4.5, 6.217], [11.585, 14.814, 13.497], [0.887, 0.95, 9.321], [6.437, 0.071, 6.211], [1.683, 11.804, 12.177], [12.431, 10.928, 12.095], [1.669, 10.719, 1.335], [8.324, 7.245, 1.479], [3.75, 2.713, 6.801], [7.926, 7.165, 6.14], [2.399, 1.607, 13.555], [7.318, 14.742, 13.911], [12.356, 11.314, 6.176], [11.691, 7.739, 7.951], [11.754, 3.513, 1.54], [5.253, 12.318, 8.98]], "Te": [[0.124, 5.892, 13.78], [10.59, 8.48, 11.604], [14.971, 9.54, 11.407], [4.586, 1.357, 4.171], [14.298, 13.536, 12.145], [9.434, 5.334, 3.437], [5.718, 5.571, 1.907], [14.433, 9.69, 7.755], [12.966, 6.004, 6.087], [10.959, 1.11, 10.19], [0.179, 5.6, 9.107], [4.637, 12.973, 14.235], [11.921, 4.553, 13.273], [9.944, 3.592, 7.014], [11.775, 13.109, 0.618], [2.067, 11.106, 4.879], [9.867, 9.067, 5.25], [8.517, 13.969, 8.191], [14.345, 9.442, 0.532], [13.63, 5.544, 2.042], [13.285, 10.105, 3.764], [10.929, 8.208, 0.609], [13.946, 13.646, 5.812], [7.083, 9.505, 14.25], [2.72, 3.339, 1.32], [2.988, 9.466, 14.109], [11.63, 11.318, 9.482], [1.165, 0.381, 3.714], [6.557, 1.534, 11.726], [2.935, 7.541, 6.971], [7.482, 2.709, 7.954], [9.628, 13.113, 12.251], [6.0, 1.372, 0.74], [8.448, 0.885, 4.393], [2.836, 10.927, 9.572], [0.704, 13.124, 0.168], [12.955, 6.846, 10.335], [3.916, 3.9, 9.573], [8.126, 5.376, 14.02], [8.072, 5.768, 10.174], [14.443, 2.352, 11.597], [4.567, 7.588, 11.519], [8.272, 13.123, 1.375], [9.559, 1.457, 14.689], [10.348, 12.939, 4.682], [4.981, 10.057, 1.947], [6.237, 12.448, 5.097], [2.774, 14.66, 7.268], [1.616, 4.209, 5.634], [13.809, 2.057, 7.317], [12.05, 1.854, 3.947], [6.397, 11.747, 11.451], [6.965, 9.109, 8.0], [2.791, 14.814, 11.303], [1.965, 7.218, 2.839], [13.939, 1.799, 0.535]]}}, "run_times": ["melt and quench on a learned NEP in LAMMPS, and an anneal on PET-MAD-S 1.6, 6 runs (100 atoms): 981 to 1,308 s each on 4 vCPUs (AMD EPYC).", "r²SCAN+rVV10 relaxation in VASP, 5 runs (100 atoms): 691 to 1,459 s each on 16 vCPUs (AMD EPYC, Intel Xeon).", "r²SCAN response to a field in VASP, 2 runs (100 atoms): 2,960 to 2,986 s each on 16 vCPUs (Intel Xeon).", "r²SCAN+rVV10 force constants in VASP (100 atoms): 509 s on 16 vCPUs (AMD EPYC).", "r²SCAN+rVV10 elastic constants in VASP, 5 runs (100 atoms): 923 to 1,679 s each on 16 vCPUs (AMD EPYC, Intel Xeon).", "HSE06 levels in VASP, 3 runs (100 atoms): 153 to 280 s each on 16 vCPUs (AMD EPYC, Intel Xeon).", "r²SCAN optical spectrum in VASP, 3 runs (100 atoms): 375 to 1,097 s each on 16 vCPUs (AMD EPYC, Intel Xeon).", "r²SCAN response to a field in VASP, with no result: 92 s on 16 vCPUs (Intel Xeon)."]}